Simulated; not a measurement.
{"what": "The passage of one Bi atom through graphene with a six-atom hole (one ring) whose 6 rim atoms each carry one H.", "series": ["Metals through graphene with a six-atom hole (one ring) whose 6 rim atoms each carry one H (the metal changes)", "Bi through openings in graphene (the opening changes)", "Bi through sheets with a six-atom hole (one ring) whose 6 rim atoms each carry one H (the sheet changes)"], "method": "Plane-wave PAW DFT in our DFT code, with a smooth cutoff about 510 eV, Gaussian smearing of 0.05 eV, a dipole correction and a search for lower electronic states at each minimum and top. Structures, and every value that names no other method, are from r²SCAN+rVV10 on a shifted 2×2 k-mesh, at its own lattice constant. The values of HSE06+rVV10, rev-vdW-DF2, RPBE are single points at those structures, and not their own minima or saddles. HSE06's rVV10 has our DFT code's own fitted damping. RPBE has no dispersion. Each value under energies includes the change that r²SCAN+rVV10 gave on a shifted 4×4 k-mesh. The periodic cell is neutral, with one guest, and the sheet free-standing, with no substrate, metal film or field. Energies are static, with no zero-point or thermal terms, and with collinear spin and no spin–orbit coupling.", "search": "The learned potential PET-MAD-S 1.6 proposed the structures: it dropped the atom on up to ten spots of each face (or of one, where they're alike) and put it at 16 random places in the sheet, all within 3.4 Å of the defect's middle, and relaxed 13 ways through, of which 1 had its minima relaxed in DFT. The minima and tops given here were then relaxed in r²SCAN+rVV10, with every atom free and the cell fixed, the tops by a climbing elastic band. The atom was also dropped into the widest channel in r²SCAN+rVV10 itself. The path is the lowest over all those hops, which may be joined through copies by symmetry. Hops that looked far lower than the highest weren't climbed. No path was tried on which the atom stays behind in place of one of the sheet's, so a lower route may exist.", "lab_check": "The barriers are unchecked, as we found no measured one for a metal's passage through a known opening. Against related measurements, mostly on supported sheets or bulk crystals, r²SCAN+rVV10 missed two of our marks. Taking a top under the free atom's energy plus 0.3 eV as passable, it gave 4 of 5 reported outcomes (3 of them inferred with DFT's help), but not the only one that was blocked, Au at bilayer silica. For K on graphene it gave a binding 46% (0.46 eV) stronger, and a height just over 7% lower, than those on graphite, against marks of 25% and 7%. It met our marks on 6 bond lengths in graphene's holes (1.2% off on average; 4 are EXAFS fits of N-doped carbon powders) and on adatoms' sites and magnetism (5 of 6 right, but not Co's site).", "known_errors": "The search can miss a lower path or minimum. A second one, with other random starts and twice the effort, moved 5 of 58 random cases' barriers by over 0.1 eV: one down by 0.4 eV (53%), and four up by 8 to 14%. Another learned potential led DFT to a barrier over 0.1 eV lower in 2 of 27 (by 4 to 5%), and to such a deeper minimum in 1 of 28 (by 7% of its binding). Cells about twice as large moved 10 barriers by 0.05 eV on average (1.5% of their mean, but 45% of the smallest), and their binding energies by up to 7%, though the cases that depend most on the k-mesh weren't among them. In 4 cases VASP, on the same structures, differed by up to 0.02 eV in the barrier (at most 8%) and up to 0.13 eV in the binding energy (29% of that one).", "definitions": "A minimum counts if the guest has pulled none of the sheet's atoms from its place and lies within 4.2 Å of the defect's axis, or else only where no other was found. A landing is the lowest such one that an atom dropped from that side relaxed into, which can lie within the sheet, or at which the proposed paths stopped at over 0.5 Å from the middle on that side, if the way from there has the same top. A barrier is the path's top over that landing, so it leaves out the energy to get away again afterwards. The binding energy is the free atom's and the empty sheet's, less that of the deepest minimum that counts, which needn't lie on the path. A height is over the sheet's middle plane, as that lies about the atom. The solid metal is rhombohedral Bi.", "empty_sheet": {"cell": "C66H6", "unstrained_lattice_constant_A": 2.455, "faces_are_alike": true, "widest_straight_channel_radius_to_the_nuclei_A": 1.82, "buckling_A": 0.02, "cell_moment_muB": {"r²SCAN+rVV10": 0.0, "HSE06+rVV10": 0.0, "rev-vdW-DF2": 0.0, "RPBE": 0.0}, "work_function_of_the_upper_face_eV": 4.26, "about": "This is the lowest form that was found from starts near the plain cut. One whose atoms have hopped to other sites could be lower.", "largest_move_as_the_opening_relaxed_A": 0.13}, "free_atom_moment_muB": {"r²SCAN+rVV10": 3.0, "HSE06+rVV10": 3.0, "rev-vdW-DF2": 3.0, "RPBE": 3.0}, "outcome": "In r²SCAN+rVV10 the cell's moment is 3 μB at the upper landing and 1 at the top, so the barrier assumes that the spin changes freely on the way.", "energies": {"barrier_from_above_eV": {"r²SCAN+rVV10": 1.95, "HSE06+rVV10": 1.86, "rev-vdW-DF2": 1.58, "RPBE": 1.95}, "binding_energy_eV": {"r²SCAN+rVV10": 0.27, "HSE06+rVV10": 0.27, "rev-vdW-DF2": 0.26, "RPBE": -0.11}, "top_over_the_free_atom_eV": {"r²SCAN+rVV10": 1.68, "HSE06+rVV10": 1.59, "rev-vdW-DF2": 1.32, "RPBE": 2.06}, "deepest_minimum_over_the_solid_metal_eV": {"r²SCAN+rVV10": 2.28}, "top_over_the_solid_metal_eV": {"r²SCAN+rVV10": 4.23}, "deepest_minimum_over_an_adatom_on_the_perfect_sheet_eV": {"r²SCAN+rVV10": -0.09, "HSE06+rVV10": -0.07, "rev-vdW-DF2": -0.07, "RPBE": -0.01}, "top_over_an_adatom_on_the_perfect_sheet_eV": {"r²SCAN+rVV10": 1.86, "HSE06+rVV10": 1.79, "rev-vdW-DF2": 1.5, "RPBE": 1.94}}, "agreement": {"barrier_from_above": "The 4 functionals span 0.37 eV (19% of r²SCAN+rVV10's value), and agree on the sign.", "binding_energy": "The 4 functionals span 0.38 eV (141% of r²SCAN+rVV10's value), and differ in sign.", "top_over_the_free_atom": "The 4 functionals span 0.74 eV (44% of r²SCAN+rVV10's value), and agree on the sign."}, "rates": {"about": "log₁₀ of the passages a second of an atom at the upper landing, by Arrhenius's law with an assumed, and not calculated, attempt frequency of 10¹³ per second. It leaves out getting away on the far side, and the atom's leaving by easier ways.", "at_100_C": {"r²SCAN+rVV10": -13.3, "HSE06+rVV10": -12.1, "rev-vdW-DF2": -8.3, "RPBE": -13.3, "spread_in_decades": 5.0}, "at_400_C": {"r²SCAN+rVV10": -1.6, "HSE06+rVV10": -0.9, "rev-vdW-DF2": 1.2, "RPBE": -1.6, "spread_in_decades": 2.8}}, "landing_from_above": {"height_A": 2.83, "nearest_neighbours_A": {"H": [3.38, 3.39, 3.39, 3.39, 3.4, 3.4], "C": [4.01, 4.03, 4.04, 4.07, 4.07]}, "guest_hirshfeld_moment_muB": 2.73, "guest_bader_charge_e": 0.08, "largest_move_of_a_sheet_atom_A": 0.11, "cell_moment_muB": {"r²SCAN+rVV10": 3.0, "HSE06+rVV10": 3.0, "rev-vdW-DF2": 3.0, "RPBE": 3.0}, "work_function_of_the_upper_face_eV": 4.19}, "top_of_the_path": {"height_A": -0.25, "nearest_neighbours_A": {"C": [2.25, 2.32]}, "guest_hirshfeld_moment_muB": 0.72, "guest_bader_charge_e": 0.7, "largest_move_of_a_sheet_atom_A": 2.17, "cell_moment_muB": {"r²SCAN+rVV10": 1.0, "HSE06+rVV10": 1.0, "rev-vdW-DF2": 1.0, "RPBE": 1.0}, "work_function_of_the_upper_face_eV": 4.23, "energy_of_bending_the_sheet_alone_eV": 4.44}, "path": {"about": "From above to below, in r²SCAN+rVV10, without the finer mesh. Energies count from the landing from above, and the images' include the smearing's entropy.", "steps": [{"minimum_eV": 0.0, "height_A": 2.83, "nearest_neighbours_A": {"H": [3.38, 3.39, 3.39, 3.39, 3.4, 3.4], "C": [4.01, 4.03, 4.04, 4.07, 4.07]}}, {"hop": "climbed", "top_eV": 0.61, "images_height_A": [2.83, 2.84, 2.32, 1.95, 1.82], "images_eV": [0.0, 0.01, 0.35, 0.61, 0.58], "images_cell_moment_muB": [3.0, 3.0, 1.0, 1.0, 1.0]}, {"minimum_eV": 0.58, "height_A": 1.82, "nearest_neighbours_A": {"C": [2.42, 2.42]}}, {"hop": "climbed", "top_eV": 1.96, "images_height_A": [1.82, 1.76, 1.48, 0.78, -0.26, -0.9, -1.0], "images_eV": [0.58, 0.62, 0.88, 1.52, 1.96, 1.83, 1.76], "images_cell_moment_muB": [1.0, 1.0, 1.0, 1.0, 1.0, 1.0, 1.0]}, {"minimum_eV": 1.76, "height_A": -1.0, "nearest_neighbours_A": {"C": [2.3, 2.3]}}, {"hop": "climbed", "top_eV": 1.96, "images_height_A": [-1.0, -0.25, 1.77, 1.22, -0.88, -1.85, -1.25, -1.95, -1.82], "images_eV": [1.76, 1.96, 0.61, 1.38, 1.54, 1.61, 1.86, 0.61, 0.58], "images_cell_moment_muB": [1.0, 1.0, 1.0, 1.0, 1.0, 1.0, 1.0, 1.0, 1.0], "its_dips_relaxed": [{"minimum_eV": 0.34, "height_A": 2.32, "nearest_neighbours_A": {"C": [2.4]}}]}, {"minimum_eV": 0.58, "height_A": -1.82, "nearest_neighbours_A": {"C": [2.42, 2.42]}}, {"hop": "a copy of another by symmetry", "top_eV": 0.61, "images_height_A": [-1.82, -1.95, -2.32, -2.84, -2.83], "images_eV": [0.58, 0.61, 0.35, 0.01, 0.0], "images_cell_moment_muB": [1.0, 1.0, 1.0, 3.0, 3.0]}, {"minimum_eV": 0.0, "height_A": -2.83, "nearest_neighbours_A": {"H": [3.38, 3.39, 3.39, 3.39, 3.4, 3.4], "C": [4.01, 4.03, 4.04, 4.07, 4.07]}}], "crosses_this_far_from_the_axis_A": 0.7}, "structures": {"about": "Cartesian positions in Å, from r²SCAN+rVV10, of the guest and of 24 of the sheet's atoms about its way.", "cell": [[14.728, 0.0, 0.0], [-7.364, 12.755, 0.0], [0.0, 0.0, 14.0]], "empty": ["C -1.22 3.55 0.00", "C 0.00 2.89 -0.01", "C 2.47 -2.83 0.00", "C 2.51 -1.45 0.00", "C 2.51 1.45 -0.01", "C 3.69 0.72 0.00", "C 1.22 3.55 -0.01", "C 2.47 2.83 -0.01", "C 3.69 -0.72 0.00", "C -3.69 0.72 0.00", "C -2.47 -2.83 0.01", "C -1.22 -3.55 0.01", "C -3.69 -0.72 0.00", "C -2.51 -1.45 0.01", "C -2.50 1.45 0.00", "C -2.47 2.83 0.00", "C 0.00 -2.89 0.01", "C 1.22 -3.55 0.00", "H -1.57 -0.91 0.01", "H -1.57 0.91 0.00", "H 0.00 1.82 -0.01", "H 1.57 0.91 -0.01", "H 1.57 -0.91 0.00", "H 0.00 -1.82 0.01"], "landing_from_above": ["Bi 0.08 -0.03 2.80", "C -1.22 3.55 0.00", "C 0.00 2.89 -0.02", "C 2.47 -2.83 -0.04", "C 2.50 -1.45 -0.06", "C 2.50 1.45 -0.06", "C 3.69 0.72 -0.04", "C 1.22 3.55 -0.02", "C 2.47 2.83 -0.03", "C 3.69 -0.72 -0.04", "C -3.69 0.72 0.01", "C -2.47 -2.83 0.00", "C -1.22 -3.55 -0.01", "C -3.69 -0.72 0.01", "C -2.50 -1.45 0.00", "C -2.50 1.45 0.00", "C -2.47 2.83 0.01", "C 0.00 -2.89 -0.04", "C 1.22 -3.55 -0.03", "H -1.57 -0.91 -0.02", "H -1.57 0.91 -0.01", "H 0.00 1.82 -0.05", "H 1.57 0.91 -0.09", "H 1.57 -0.91 -0.10", "H 0.00 -1.82 -0.08"], "top_of_the_path": ["Bi 0.75 0.05 -0.49", "C -1.24 3.57 0.40", "C -0.01 2.92 0.43", "C 2.43 -2.87 -0.49", "C 2.49 -1.43 -0.87", "C 2.48 1.48 -0.60", "C 3.72 0.70 -0.38", "C 1.22 3.56 0.19", "C 2.43 2.86 -0.03", "C 3.72 -0.69 -0.48", "C -3.71 0.71 0.37", "C -2.49 -2.84 0.01", "C -1.25 -3.58 -0.15", "C -3.70 -0.73 0.25", "C -2.52 -1.46 0.16", "C -2.53 1.45 0.50", "C -2.49 2.84 0.45", "C -0.06 -2.97 -0.48", "C 1.20 -3.58 -0.38", "H -1.58 -0.94 0.22", "H -1.61 0.91 0.62", "H 0.00 1.89 0.76", "H 2.37 1.64 -1.70", "H 2.36 -1.37 -1.97", "H -0.16 -1.99 -0.90"]}, "run_times": ["relaxation with r²SCAN+rVV10 in our DFT code (2 atoms): 4 s on 8 vCPUs (AMD EPYC).", "starting structures, relaxed by the learned potential PET-MAD-S 1.6 (72 atoms): 65 s on 4 vCPUs (AMD EPYC).", "r²SCAN+rVV10 relaxations in our DFT code, with searches for lower electronic states, 10 runs (72 to 73 atoms): 57 to 1,304 s each on 16 vCPUs (AMD EPYC, Intel Xeon).", "a search for resting places and paths, by the learned potential PET-MAD-S 1.6 (73 atoms): 1,372 s on 8 vCPUs (AMD EPYC).", "r²SCAN+rVV10 climbing elastic band in our DFT code, with a search for lower electronic states at its top, 3 runs (73 atoms): 1,292 to 3,316 s each on 16 vCPUs (AMD EPYC).", "single points in our DFT code, with searches for lower electronic states, by r²SCAN+rVV10, rev-vdW-DF2, RPBE, 4 runs (1 to 73 atoms): 55 to 991 s each on 16 vCPUs (AMD EPYC).", "HSE06+rVV10 single point in our DFT code, started from r²SCAN+rVV10's, with searches for lower electronic states, 4 runs (1 to 73 atoms): 16 to 44 s each on one H200.", "single points in our DFT code, with searches for lower electronic states, by r²SCAN+rVV10 (72 atoms): 182 s on 16 vCPUs (AMD EPYC).", "r²SCAN+rVV10 relaxation of the solid metal in our DFT code (2 atoms): 11 s on 8 vCPUs (AMD EPYC)."]}